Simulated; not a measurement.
{"formula": "RbIn5S8", "space_group": "C2/m", "property": "point defect", "of": {"defect": "S vacancy", "site": ["S", "4i", 0.3345, 0, 0.0209]}, "method": {"name": "DD-RSH-CAM supercell at one k-point, with the atoms held where r²SCAN left them after a search in PBEsol, and corrected for its size", "program": "VASP 6.6.1, with our DFT code for the band gap and the permittivities, and pydefect 0.10.1 for the correction", "known_error": "Seven anion vacancies' levels were 0.2 eV from measured ones on average."}, "notes": ["VASP then ran DD-RSH-CAM on four of the defect's structures and on the perfect cell, with the atoms held. Those are the states that were stable in r²SCAN or might become so, and the hybrid hasn't tested any other charge. The valence-band top is the perfect cell's highest level, moved by r²SCAN's step from its k-point to the true top, and the gap of 2.7 eV is DD-RSH-CAM's by our DFT code. DD-RSH-CAM's share of exact exchange falls from 100% at short range to 16% at long range, which is the inverse of the crystal's electronic permittivity, and is half way between at 0.4 Å.", "The remaining notes are on the crystal's structure and ground state.", "The gap in r²SCAN is typically 20 to 30% too narrow, by our tests."], "caution": "Some of these results are doubtful; see the notes after them.", "structure": {"cell": {"a": 19.122, "b": 3.883, "c": 9.346, "beta": 103.11}, "sites": [["Rb", "2a", 0, 0, 0], ["In", "2d", 0, 0.5, 0.5], ["In", "4i", 0.1484, 0, 0.4224], ["In", "4i", 0.2111, 0, 0.8389], ["S", "4i", 0.0837, 0, 0.6313], ["S", "4i", 0.2634, 0, 0.3469], ["S", "4i", 0.3345, 0, 0.0209], ["S", "4i", 0.4264, 0, 0.705]], "relaxed_in": "r²SCAN", "starting_structure": "a calculated one from the Materials Project"}, "values": {"host_band_gap_eV": 2.74, "stable_charges": null, "transition_levels": [{"charges": "+2/0", "above_valence_band_eV": null, "below_conduction_band_eV": null}]}, "ground_state": {"method": "r²SCAN", "program": "our DFT code", "energy_above_hull_meV_per_atom": 0, "magnetic_order": "none"}, "notes_on_the_results": {"notes": ["Charges from +2 to 0 were calculated, in a supercell of 56 atoms whose images lie 11.2 Å apart. There, at one mean-value k-point, away from Γ, VASP relaxed nine defect structures with PBEsol, and then, with r²SCAN, the best at each charge that the defect held. A relaxation stops, often at its first step in the second functional, once it is predicted to gain under 4 meV more in the first or 8 meV in the second, and that gain is counted. One that runs out of steps may have up to 50 meV left. The size correction (after Kumagai and Oba) uses a static permittivity of 16 to 29 by axis. Of three sites it is on the one that is lowest at a charge of +2, by 0.19 and 0.25 eV in PBEsol. Its other charges were started only there, and on another site its levels may differ. Of the four sites that S has, only three were calculated.", "As the Fermi level rises through the gap, the defect's charge seems to go from +2 to 0. (+2/0) isn't settled: at a charge of +1, the study in r²SCAN, with self-interaction taken out, traps its electron, and the hybrid binds it less than that study does, and by under 0.6 eV if at all, on a structure from that study. Whatever that state's energy, the charges +2 and 0 cross 2.31 eV above the valence-band top and 0.44 eV below the conduction-band bottom. The charge of 0 may not be stable at all, since the state at a charge of +1 may lie lower. No negative state was found to be stable in the gap.", "Counting from the valence-band top, the study from r²SCAN's energies, in HSE06's gap of 2.3 eV, has (+2/+1) at 1.88 eV; (+1/0) at 1.97 eV. That puts (+2/+1) 0.45 eV and (+1/0) 0.37 eV below HSE06's conduction-band bottom. That study's energy at a charge of +1 isn't plain r²SCAN's, whose self-interaction tends to spread a carrier. The trapped electron's energy is taken from its orbital, as calculated in the same structure without that carrier. Not all of that study's levels are settled.", "At a charge of +2, its 3 nearest In (at first 2.59 Å away) move about 0.4 Å outwards. At a charge of 0, its 3 nearest In (at first 2.59 Å away) move by up to 0.4 Å outwards and 0.9 Å inwards.", "With self-interaction taken out, the study in r²SCAN traps an electron 0.45 eV from the conduction-band bottom, at a charge of +1. Methods can differ by half an eV or more on such a carrier, even on one structure.", "No run was made at a negative charge, since the search stops where PBEsol shows no level of the defect's own for more electrons, so such a state isn't ruled out.", "These further numbers aren't settled. A state at a charge of +1 isn't counted, since a carrier is bound less than in r²SCAN with its self-interaction taken out. If it is counted, then by DD-RSH-CAM's own states, at +2, +1 and 0, the metastable (+2/+1) lies 0.17 eV below the conduction-band bottom.", "The study in r²SCAN has these doubts, which the hybrid hasn't tested. A separate search, for the crystal's doping limits, found this defect lower, with a formation energy at the valence-band top of 3.74 eV at a charge of −1, though perhaps on another site. So a stable charge or a level may be missing or wrong here."]}, "run_times": {"this_property": ["Our DFT code, r²SCAN DFPT permittivity and Born charges with their ground state (14 atoms, 60 k-points, further k-points of its own for the field's response): 47 s on 16 vCPUs (AMD EPYC).", "Our DFT code, RPA@r²SCAN dielectric matrix at one q-point with its ground state (14 atoms, 3 k-points, 1,410 empty bands, 150 eV screening cutoff): 44 s on 16 vCPUs (Intel Xeon).", "Our DFT code, DD-RSH-CAM single point (14 atoms, 36 k-points): 95 s on 16 vCPUs (Intel Xeon).", "Our DFT code, DD-RSH-CAM's screened stand-in single point with band energies (14 atoms, 36 k-points, bands at 3 k-points): 2.9 min on 16 vCPUs (Intel Xeon).", "Our DFT code, r²SCAN single point (14 atoms, 24 k-points): 11 s on 4 vCPUs (Intel Xeon).", "Our DFT code, HSE06 single point with band energies (14 atoms, 36 k-points, bands at 3 k-points): 2.3 min on 16 vCPUs (Intel Xeon).", "Our DFT code, r²SCAN single point with band energies (14 atoms, 60 k-points, bands at 4 k-points): 16 s on 4 vCPUs (Intel Xeon).", "Our DFT code, r²SCAN DFPT Γ-point phonons, permittivity and Born charges with their ground state (14 atoms, 60 k-points, further k-points of its own for the field's response): 54 s on 16 vCPUs (AMD EPYC).", "Our DFT code, r²SCAN DFPT Γ-point phonons with their ground state (14 atoms, 192 k-points): 65 s on 16 vCPUs (AMD EPYC).", "pydefect, finite-size charge corrections, 17 runs: 2 to 3 s each on 4 vCPUs, summing to 40 s.", "Its runs, timed or not, include those on the perfect crystal, and the semilocal search for the defect's structures."]}}